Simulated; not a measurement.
{"property": "adsorption energy", "adsorbate": "GeH4", "adsorbate_name": "germane", "adsorbate_formula": "H4Ge", "surface": "bare Mo(110)", "series": ["Adsorption of the hydrides of Ge, As, Se and Br on bare Mo(110), changing the element", "Adsorption of the compounds MH4 on bare Mo(110), changing the central atom M", "Adsorption of GeH4 on the close-packed faces of bare metals, changing the metal", "Adsorption of GeH4 on the metals, nitrides and oxides that meet in selective deposition, changing the surface"], "definition": "The energy of the slab with one adsorbate, less those of the relaxed clean slab and the free adsorbate, so that a negative one means binding. It has no zero-point, thermal or spin–orbit term.", "method": "Plane-wave PAW DFT, with a dipole correction and Gaussian smearing of 0.2 eV, extrapolated to none. r²SCAN+rVV10 relaxed the slabs at a cutoff of 570 eV with a Γ-centred 3×3 mesh. rev-vdW-DF2, vdW-DF2 and RPBE each relaxed the lowest structure and its references again, with no search of its own (so a looser form may be lower in it) and with the slab scaled to its own lattice, at 510 eV (570 for vdW-DF2). The free adsorbate is in a box, at Γ with 0.01 eV of smearing. The DFT code's cutoffs are the middle of a smooth edge, and its single points have its search for lower electronic states. The slab's runs have no spin.", "slab": "The slab was cut from the bulk crystal, with 4 atomic layers. The lowest 2 are held at the bulk's places. Its cell has 64 Mo, and one adsorbate on one side, which is 0.89 per nm².", "search": "The learned potential PET-MAD with D3 and another learned potential proposed poses from 208 starts and 48 further moves. DFT took a few steps in 6 trials, and went on to relax 2. The search was for the whole molecule, and didn't look for its reactions, whose products may lie much lower. Starts were put in contact, so a barrier may lie between the gas and a structure here.", "known_errors": "Against 21 measured energies of atoms, CH₃, CO and NO on late transition metals, most at a higher coverage than ours, r²SCAN+rVV10 failed our check. It missed them by 0.55 eV on average (23% of their mean), always binding too strongly, and changes between like cases by 0.14 eV (38%). The other methods' errors in the energies were 20% in rev-vdW-DF2, 8% in vdW-DF2 and 8% in RPBE. For CO and NO alone r²SCAN+rVV10's error was 51%, and it put CO on another site on 4 of 5 metals where it is measured on top. None of those adsorbates had Ge. Against the RPA on its own structures, on Cu, Ru, Mo and TiN, r²SCAN+rVV10 bound molecules more strongly by 0.42 eV on average (44%, in 38 cases), and atoms and radicals by 0.45 eV (12%, in 17). rev-vdW-DF2 did so by 21% and 13%. In 70 random cases, two searches that were at least as thorough as this one differed by over 0.05 eV in five (by up to 1.2 eV, or about 50%), and in a sixth only one of them found a minimum with the molecule whole. So a lower structure is missed in a few per cent or more. In 25 cases, 1.3 to 2 times the area moved the energy by 0.02 eV on average (1%), and 0.19 at most. On ten metallic faces two more held layers moved CO's and O's energies by 0.06 eV on average (2%), and by 0.13 at most.", "outcome": "No start stayed whole when DFT relaxed it, even one that began with no bond to the surface, so there is no value for the whole adsorbate. The rest is for the lowest product of those starts or of the same at other sites, which needn't be the lowest that there is.", "energy_of_that_product_eV": {"r²SCAN+rVV10": -4.53, "rev-vdW-DF2": -4.11, "vdW-DF2": -3.09, "RPBE": -3.4}, "agreement": "The 4 functionals agree on the sign. They span 1.44 eV, or 32% of r²SCAN+rVV10's value.", "in_r²SCAN+rVV10": {"geometry": {"about": "A bond here is a distance within 0.4 Å of the sum of two covalent radii, or 0.3 Å with H.", "binding": "It is split into GeH (bonded to the surface's Mo) and 3 × H (bonded to the surface's Mo). Within the adsorbate 3 Ge–H bonds opened.", "bonds_to_the_surface": {"adsorbate Ge (which had bonds to 4 H) to surface Mo": {"ang": [2.5, 2.5, 2.78, 2.94], "bond_index_ICOBI": [0.67, 0.67, 0.43, 0.33]}, "adsorbate H (which had bonds to 1 Ge) to surface Mo": {"ang": [1.94, 1.95, 1.95, 1.98, 1.98, 2.02, 2.02, 2.03, 2.03], "bond_index_ICOBI": [0.26, 0.25, 0.25, 0.23, 0.23, 0.21, 0.21, 0.21, 0.21]}}, "height_of_its_lowest_Ge_over_the_outermost_Mo_ang": 1.9, "its_most_changed_bonds_free_and_adsorbed_ang": {"Ge–H": [[1.52, 1.531]]}, "largest_move_in_the_slab_but_for_H_ang": {"Mo": 0.12}, "shortest_distance_to_its_periodic_images_ang": 5.42}, "rVV10's_term_within_the_whole_eV": -0.32, "bader_charges_e": {"net_on_the_adsorbate's_atoms": -1.87, "at_its_closest_bonds_before_and_after": {"adsorbate H (which had bonds to 1 Ge)": [-0.33, -0.5], "adsorbate Ge (which had bonds to 4 H)": [1.32, -0.13], "surface Mo": [-0.07, 0.18]}}, "dipole_of_the_free_adsorbate_debye": 0.0, "work_function_clean_and_covered_eV": [4.74, 4.71], "d_band_centre_of_the_clean_site_from_the_fermi_level_eV": {"Mo": -0.22}, "other_relaxed_structures": [{"binding": "It is split into GeH (bonded to the surface's Mo) and 3 × H (bonded to the surface's Mo). Within the adsorbate 3 Ge–H bonds opened.", "energy_from_the_same_zero_eV": -3.62}], "structure": {"about": "In Å, from the slab's nearest atom, with z along the outward normal.", "cell_ang": [[10.891, 0.0, 0.0], [-3.63, 10.268, 0.0], [0.0, 0.0, 24.0]], "adsorbate": ["Ge 1.73 -1.22 1.81", "H 0.48 -4.22 0.98", "H -1.33 0.94 1.05", "H 4.14 0.96 0.98", "H 1.82 -1.29 3.33"], "nearest_atoms_of_the_slab": ["Mo 0.00 0.00 0.00", "Mo 1.80 -5.14 -0.10", "Mo 5.45 0.01 -0.10", "Mo 2.72 0.08 -0.08", "Mo 0.83 -2.59 -0.08", "Mo -0.97 -5.10 -0.12", "Mo 4.49 2.62 -0.12", "Mo -2.74 0.03 -0.09", "Mo -0.95 2.58 -0.09", "Mo 3.59 -2.54 -0.05", "Mo -3.68 2.60 -0.13", "Mo 1.74 2.61 -0.12", "Mo -1.88 -2.51 -0.12", "Mo -0.05 -3.85 -2.28", "Mo 3.62 1.33 -2.28", "Mo -1.83 1.30 -2.24"]}}, "as_the_other_functionals_relaxed_it": {"rev-vdW-DF2": {"lattice_longer_by_percent": 0.1, "bond_from_its_Ge_to_Mo_ang": 2.52}, "vdW-DF2": {"lattice_longer_by_percent": 2.7, "bond_from_its_Ge_to_Mo_ang": 2.58}, "RPBE": {"lattice_longer_by_percent": 1.0, "bond_from_its_Ge_to_Mo_ang": 2.54}}, "orbital_levels_from_the_vacuum_eV": {"about": "An empty level within 1.2 eV of the vacuum is left out.", "r²SCAN+rVV10": {"free_adsorbate": {"highest_filled": -8.66}}}, "runs_below": "They are those on the slab with its adsorbate, and any that ran out of memory. The references' had like inputs, and are left out with their warnings. The first steps were stopped after six on purpose, which the DFT code can call a failure.", "run_times": ["relaxations with a learned potential, and not DFT (69 atoms): 21 s on one shared H100.", "search for poses with the learned potential PET-MAD-S 1.6.0 and D3 (69 atoms): 811 s on 16 vCPUs (AMD EPYC).", "r²SCAN+rVV10 first steps from several poses in the DFT code, 2 runs (69 atoms): 340 to 1,015 s each on 8 vCPUs (AMD EPYC).", "r²SCAN+rVV10 relaxation, 2 runs (69 atoms): 329 to 920 s each on 8 vCPUs (AMD EPYC).", "run in the DFT code that needed more memory: 484 s on 8 vCPUs (Intel Xeon).", "r²SCAN+rVV10 single point (69 atoms): 312 s on 16 vCPUs (Intel Xeon).", "r²SCAN+rVV10 single point (69 atoms): 394 s on 8 vCPUs (Intel Xeon).", "rev-vdW-DF2 relaxation (69 atoms): 213 s on 8 vCPUs (Intel Xeon).", "rev-vdW-DF2 single point (69 atoms): 119 s on 8 vCPUs (Intel Xeon).", "vdW-DF2 relaxation (69 atoms): 240 s on 8 vCPUs (AMD EPYC).", "vdW-DF2 single point (69 atoms): 100 s on 8 vCPUs (AMD EPYC).", "RPBE relaxation (69 atoms): 178 s on 8 vCPUs (Intel Xeon).", "RPBE single point (69 atoms): 90 s on 8 vCPUs (Intel Xeon)."]}